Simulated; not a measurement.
{"formula": "AuCrSe2", "space_group": "R-3m", "property": "magnetocrystalline anisotropy and orbital moments", "method": {"name": "r²SCAN with spin–orbit coupling, in the projected form, by second variation", "program": "dft", "known_error": "On insulators with first-row d³ or high-spin d⁵ ions in our tests, it missed the measured anisotropy by up to 0.35 meV per magnetic atom. On eight of those in the DFT code, second variation missed by up to 0.13 meV, which was half of that crystal's measured value, and gave the wrong sign for one with a tiny anisotropy. r²SCAN has no unique form for spins that can tilt. On 60 random magnets with small cells, in the DFT code but with older PAW data and coarser k-meshes, the spin–orbit part in its multicollinear form, which we trust less, differed from the projected form's by a median of 21%, and had the other sign for 6. In the projected form, second variation came within 10% of self-consistent runs for 56 of the 58 of those that had both."}, "notes": ["With so heavy an element, second variation can be a third off a self-consistent result.", "The anisotropy is for 0 K, and includes the dipolar energy. We haven't tested the orbital moments against measurements.", "The remaining notes are on the crystal's structure and ground state.", "With spin–orbit coupling a gap in r²SCAN is usually too narrow, so it needn't be nearer the real one than the gap without.", "r²SCAN can choose the wrong magnetic order, or give one to a crystal that really has none."], "caution": "Some of these results are doubtful; see the notes after them.", "values": {"anisotropy_constant_MJ_per_m3": -0.36, "anisotropy_energy_meV_per_magnetic_atom": -0.2, "easy_plane_at_right_angles_to": "c", "direction_is_clear_of_the_known_error": false, "orbital_moments_μB": {"spins along c": {"Cr": 0.019, "Se": 0.007}, "spins along a": {"Cr": -0.011, "Se": 0.002}}}, "structure": {"cell": {"a": 3.727, "c": 22.434}, "sites": [["Au", "3a", 0, 0, 0], ["Cr", "3b", 0, 0, 0.5], ["Se", "6c", 0, 0, 0.1076]], "relaxed_in": "r²SCAN", "starting_structure": "a calculated one from the Alexandria database"}, "ground_state": {"method": "r²SCAN", "program": "dft", "energy_above_hull_meV_per_atom": 0, "magnetic_order": "antiferromagnetic"}, "notes_on_the_results": {"notes": ["In the calculated order, spins are parallel out to 7.45 Å, and opposed in all of the Cr–Cr pairs at 7.78 Å and in all at 8.63 Å. The real crystal's pattern can be another.", "Spin–orbit coupling is added to the collinear state by second variation. In r²SCAN the spin moments within atomic spheres are Cr ±2.88, Se ±0.08 μB. Without spin–orbit coupling, and on a rough k-mesh, the gap is about 0.8 eV.", "The spins come out lying in the plane at right angles to c. Along c they cost 0.202 meV per magnetic atom more, so K = −0.359 MJ/m³, to within about 0.001 from the k-points and their smearing. In our tests on insulators semilocal functionals have missed by as much as this K, so which direction is easiest is in some doubt.", "In meV per magnetic atom, the energy along a less that along c is made of −0.122 from spin–orbit coupling in second variation and −0.080 from the dipolar fields between the atoms (without a sample's shape). Half the change in each element's spin–orbit energy is Au −0.015, Cr −0.209, Se +0.099. That splits what two elements cause together equally between them, and would add up to the first part if second order were exact.", "Orbital moments are means over a site's atoms, projected on orthogonalised (Löwdin) atomic orbitals, in second variation, and positive where parallel to the atom's spin.", "The dipolar part is summed over the spin density of the run without spin–orbit coupling. It leaves out each atom's field on itself, taking an atom to be all the points that lie nearest to it. With touching spheres as the atoms, it would be −0.078 meV per magnetic atom, in place of −0.080.", "In its projected form, r²SCAN sees the spin density only along the direction that is being tested, so a tilt of the spins away from that direction has no exchange field.", "The finest k-mesh has 800 points, with a smearing of 0.05 eV. The directions are compared by their free energies at that smearing. The PAW data and the cutoff, of 528 eV, are the defaults of the DFT code.", "The remaining notes are on the crystal's structure and ground state.", "Without a U, the gap in r²SCAN of a compound with moments on an open d shell can be several times too narrow."]}, "run_times": {"this_property": ["r²SCAN single point (8 atoms, 100 k-points, spin-polarised): 15 s on 4 vCPUs (Intel Xeon).", "NumPy and SciPy, dipolar sum over the spin density: 3 s on 4 vCPUs (Intel Xeon).", "r²SCAN single point with force-theorem magnetic anisotropy, continued from the converged state, 2 runs (8 atoms, 100 k-points, spin-polarised): 30 s and 83 s (800-point k-mesh for the non-self-consistent bands) on 4 vCPUs (Intel Xeon).", "Together these used 8.7 vCPU-minutes."]}}